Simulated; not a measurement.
{"formula": "CuMn5Se8", "space_group": "F-43m", "property": "magnetic ground state among collinear orders", "method": {"name": "r²SCAN", "program": "dft", "known_error": "On metals of V to Ni other than oxides and halides in our tests, it told rightly whether a magnet has a net moment or is an antiferromagnet in 82 of 96, made strong magnets' net moments 14% too large on average, and gave moments to 13 of 22 that have no magnetic order. Its competing phases and elements may have used any of our builds. Put on one zero, their energies agreed within 0.13 meV per atom in nine of ten, but about one magnetic run in fifty ended in another state."}, "notes": ["The moments are spins alone, and a site's is that within a sphere whose radius is about 0.4 of its atom's shortest bond.", "A label such as Mn1 counts that element's sites, in the structure's order.", "The polarisation is averaged over about 0.1 eV.", "Without a U, r²SCAN can turn an insulating sulfide or selenide with moments into a metal, as r²SCAN did GaV₄S₈ in our tests, though most such metals had no gap in HSE06 either.", "r²SCAN can give a metal moments that are too large, or that the real one lacks, and can choose the wrong order.", "r²SCAN's large moments on Mn made several metals' volumes over 5% too large in our tests."], "caution": "Some of these results are doubtful; see the notes after them.", "values": {"magnetic_order": "ferromagnetic", "kind_of_order_is_decided_in_this_method": true, "net_moment_μB_per_formula_unit": 20.0, "magnetisation_T": 0.78, "site_moments_μB": {"Cu": -0.16, "Mn1": 4.14, "Mn2": 3.92, "Se1": -0.09, "Se2": -0.12}, "spin_polarisation_at_fermi_level_percent": 100, "whole_band_gap_of_the_insulating_spin_eV": 1.31, "list_of_orders": [{"order": "parallel spins", "energy_meV_per_magnetic_atom": 0}, {"order": "spins opposed in none of the Mn2–Mn2 pairs at 3.67 Å, none at 3.84 Å and all of the Mn1–Mn2 pairs at 4.41 Å", "energy_meV_per_magnetic_atom": 17.0}, {"order": "spins opposed in half of the Mn2–Mn2 pairs at 3.67 Å, none at 3.84 Å and 1/4 of the Mn1–Mn2 pairs at 4.41 Å", "energy_meV_per_magnetic_atom": 53}]}, "structure": {"cell": {"a": 10.621}, "sites": [["Cu", "4a", 0, 0, 0], ["Mn", "4c", 0.25, 0.25, 0.25], ["Mn", "16e", 0.628, 0.628, 0.628], ["Se", "16e", 0.3843, 0.3843, 0.3843], ["Se", "16e", 0.8691, 0.8691, 0.8691]], "relaxed_in": "r²SCAN", "starting_structure": "a calculated one from the Alexandria database"}, "ground_state": {"method": "r²SCAN", "program": "dft", "energy_above_hull_meV_per_atom": 17}, "notes_on_the_results": {"notes": ["By their coarse meshes of k-points, the list's energies can be several meV off.", "This is the lowest state found from ten collinear starts. The list's distances and energies, per Mn, are from rougher runs with fewer k-points, on the structure relaxed from parallel spins. With the two compared states relaxed and with the full k-points, the best other state lies 9.8 meV per Mn higher. The list leaves out further states, from +53 up.", "The Mn ions lie on a symmetry axis and, by a rough count from the net moment, may have their d level partly filled, and no run started from a Jahn–Teller distortion that alternates from ion to ion. So r²SCAN could have missed a gap that needs such a distortion, or an order of the orbitals or charges.", "It is a half-metal, with its gap in the minority spin."]}}